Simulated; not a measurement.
{"step": "Ru(acac)3* → Ru(acac)2* + acac*", "covered_by": "O*, 8 in the cell, or 5.0 a nm²", "abbreviations": {"acac": "acetylacetonate, C5H7O2"}, "face": "Ru(0001)", "about": "Part of a network of reactions for the thermal atomic layer deposition of Ru on itself. The slab was cut from the crystal at rev-vdW-DF2's lattice (a = 2.711, c = 4.276 Å), and is 6.4 Å thick, with its lowest 50% of atoms held. In rev-vdW-DF2's tests of this slab with Cl, CO and an adatom, a finer k-mesh than the energies' moved an energy of adsorption by up to 0.01 eV (0.5%), a wider cell (where the site was the same) by 0.01 eV (0.6%), and more held layers by 0.07 eV (3.3%), where the percentages are of those energies' mean size.", "method": "Plane-wave PAW DFT in our DFT code. rev-vdW-DF2 made the structures and vibrations, from starts that learned potentials proposed, and r²SCAN+rVV10, optB88-vdW and RPBE are single points on those structures. optB88-vdW is close kin to rev-vdW-DF2, so their agreement shows little. RPBE has no dispersion, so it binds large fragments too weakly, to the slab and to each other. A star marks what is adsorbed. Energies are electronic, with no zero-point energy unless they say so. PET-MAD ran with D3 dispersion. The slab is Ru100, with its lowest 50 atoms held, in a cell of 1.59 nm² by 27.5 Å, with a dipole correction. Its k-mesh is 2×2 shifted for structures and 3×3 shifted for energies, which are extrapolated from a Gaussian smearing of 0.2 eV. Each energy had a search for lower electronic states. rev-vdW-DF2's also tested for a magnet, and the other methods have spin only where it found one. In a bond or a structure the slab's atoms are marked (s) and the layer's (l), and z is from the slab's highest atom under the layer alone. Atoms count as bonded within 1.22 times the sum of their covalent radii plus 0.1 Å, and hollows of different stacking aren't told apart. Wavenumbers are with the slab held still, so by the reduced mass the stretch of a bond to one of its atoms is too low, by up to about half where that atom is much the lighter. The layer is held still too, so the stretch of a heavy atom's bond to one of its light atoms can be several times too low. The layer's copies are spectators, and whatever the equation names is added to them. Every structure has that same count, which stay whole on the slab but are arranged anew, and its energy is taken against the layer alone, as its own search arranged it, which needn't be the lowest way. What is added can squeeze the spectators into the rest of a small cell, which can cost more than on a wide face at this coverage. Only a metal atom that is added, bare or in a complex, may bond to spectators, and not if one of its ligands is their like. Any other bond to one counts as another species, and so as another step. Whether such a layer would form, or last at a process's temperature, isn't tested here. Each reactant and product is at its lowest found, in a cell of its own with the whole layer. But Ru(acac)3* was sought by landing the free molecule, so a lower form may lie behind a barrier. A path may pass through such a form, and the values still count from the given one.", "the_layer_alone_in_rev-vdW-DF2": {"copies_by_their_bonds": {"O to 3 Ru": 8}}, "search": "The learned potential PET-MAD began 64 scans, tried tops in 96 further arrangements of the spectators, and refined the lowest. Another search began from a low pose of Ru(acac)3* that DFT had relaxed. DFT tried only the lowest few paths, and a lower one may exist. Moves between sites, of the spectators too, are taken to be faster than the step.", "known_errors": ["Against 15 barriers of small molecules on Ru, Rh, Ir and NiAl, derived from measurements (three are those of functionals that match molecular beams, one of them RPBE), the mean absolute error was 0.41 eV (46% of the mean size) in rev-vdW-DF2, 0.50 (55%) in r²SCAN+rVV10, 0.35 (39%) in optB88-vdW and 0.16 (18%) in RPBE. On average rev-vdW-DF2 put the 7 from the gas 0.56 eV (77%) too low, the 5 splittings on the surface 0.29 eV (31%) too low and the 3 recombinations 0.28 eV (22%) too high. In rev-vdW-DF2, 29 differences between them of over 0.2 eV (0.87 on average) were 58% off, and 86% had the right sign. So rev-vdW-DF2 missed our pass mark (0.2 eV and 25%, with differences under 50% off and 85% right in sign). RPBE met it. Trends between faces are barely tested. No measured case had a halogen, a precursor or a large ligand, or was on Mo or a silicide.", "In all 26 whole reactions that were checked against tabulated enthalpies (of metal halides, carbonyls and RuO₄), all four methods put the way from the gaseous precursor to the film too far uphill, by a mean 1.6 to 1.9 eV a molecule (47% to 57% of the mean size). Their spread doesn't show this error, and how it's shared among the steps is unknown.", "That check is of clean faces. Among spectators only two values were checked, water's binding among O on Ru and CO's barrier to burning among O on Rh (with 0.44 of a layer, against the measured 0.5), and the mean absolute error was 0.18 eV (20% of the mean size) in rev-vdW-DF2, 0.33 (37%) in r²SCAN+rVV10, 0.18 (21%) in optB88-vdW and 0.27 (30%) in RPBE. These are too few for a pass.", "A lower arrangement may exist. A fragment that is no step's reactant has seldom had such a start.", "Of 161 random states and tops on covered faces, a search twice as long from another seed found one lower by over 0.1 eV for 29 (18%), by 1.12 eV at most, and only a higher one for 25. It found one for 1 of the 2 that had none.", "In 14 random cases with no spin in the narrower cells, VASP's r²SCAN+rVV10 gave the saddles' heights over their two ends within 0.008 eV of this program's on average (1.0% of their mean size), and 0.04 eV at worst."], "outcome": "The top is a saddle that was converged on DFT's forces, with a negative curvature along its mode. DFT relaxations from its two sides gave the structures before and after it. Those could stop at 0.05 eV/Å, so either may be a shelf and no true minimum. It's the highest point of a path of several stages, not all of which DFT followed. The reactants are still whole on both sides of this saddle, so it only changes how they're bound. A further search went on from there towards the products, and its top lies 0.51 eV lower in rev-vdW-DF2.", "top_above_the_reactants_eV": {"covered": {"rev-vdW-DF2": 1.03, "r²SCAN+rVV10": 1.42, "optB88-vdW": 0.97, "RPBE": 0.87, "range": "0.55 eV, 51% of their mean size (0.45 eV without RPBE)"}, "clean": {"rev-vdW-DF2": 0.41, "r²SCAN+rVV10": 0.45, "optB88-vdW": 0.37, "RPBE": 0.32}}, "top_above_the_free_molecule_eV": {"covered": {"rev-vdW-DF2": -1.58, "r²SCAN+rVV10": -1.98, "optB88-vdW": -1.56, "RPBE": 2.86, "range": "4.84 eV, 243% of their mean size (0.42 eV without RPBE)", "signs": "differ, but only by RPBE's"}, "clean": {"rev-vdW-DF2": -2.89, "r²SCAN+rVV10": -3.43, "optB88-vdW": -2.86, "RPBE": 1.33}}, "rise_of_the_top_from_the_clean_face_eV": {"rev-vdW-DF2": 1.3, "r²SCAN+rVV10": 1.44, "optB88-vdW": 1.3, "RPBE": 1.54, "range": "0.24 eV, 17% of their mean size (0.14 eV without RPBE)", "signs": "agree"}, "rates": {"about": "By transition-state theory, at kT/h over the highest in free energy of the top and the two sides, with no tunnelling, diffusion or count of equivalent paths. Where two fragments meet, a constant is per site, and is to be multiplied by both coverages. The adsorbate's atoms vibrate harmonically on a rigid slab, with imaginary modes and those under 50 cm⁻¹ raised to that, which understates the entropy of what is loosely bound. They leave out the layer's own vibrations and the entropy of its arrangements. The products apart have no energy here, so no rise to them is counted.", "°C": [200, 300, 400], "forward": {"rev-vdW-DF2_zero_point_change_to_the_top_eV": 0.05, "rev-vdW-DF2_prefactor_over_the_top_at_300_°C_per_s": "2.7e+12", "log10_rate_constant_per_s": {"rev-vdW-DF2": [0.9, 2.9, 4.4], "r²SCAN+rVV10": [-3.2, -0.4, 1.5], "optB88-vdW": [1.6, 3.5, 4.8], "RPBE": [2.6, 4.3, 5.6], "range": [5.8, 4.7, 4.1], "range_without_RPBE": [4.8, 3.9, 3.3]}}, "from_the_gas": {"about": "Of an ideal gas that is trapped at every collision, and then either leaves or takes this step, on 15 sites a nm². It assumes a free way to where the path begins, which may be a ready hole in the layer, so the real chance may be orders of magnitude lower.", "collisions_per_site_and_s_at_10_Pa": [4000.0, 3700.0, 3400.0], "log10_chance_per_collision_if_the_way_in_is_free": {"rev-vdW-DF2": [0.0, 0.0, -0.1], "r²SCAN+rVV10": [0.0, 0.0, 0.0], "optB88-vdW": [0.0, 0.0, -0.1], "RPBE": [-41.5, -36.2, -32.4], "range": [41.5, 36.2, 32.4], "range_without_RPBE": [0.0, 0.0, 0.1]}}}, "in_rev-vdW-DF2": {"apart": {"Ru(acac)3*": "H to 1 Ru (×2); C to 1 Ru (×5); O to 1 Ru (×3)"}, "along_the_path": {"before": {"eV_against_the_top_on_the_structures_mesh": -0.09, "parting_Ru1–O43_Å": 2.07, "bonded": "Ru to 2 Ru; C to 1 Ru (×5); O to 1 Ru (×3)"}, "top": {"eV_against_the_top_on_the_structures_mesh": 0.0, "parting_Ru1–O43_Å": 2.11, "bonded": "Ru to 2 Ru; C to 1 Ru (×5); O to 1 Ru (×2); O to 2 Ru"}, "after": {"eV_against_the_top_on_the_structures_mesh": -1.31, "parting_Ru1–O43_Å": 2.07, "bonded": "Ru to 3 Ru; C to 1 Ru (×3); O to 1 Ru (×3)"}}, "at_the_top": {"bonds_to_the_slab_Å": {"Ru1–Ru(s)": [2.82, 3.05], "C6–Ru(s)": [2.2], "O7–Ru(s)": [2.0], "C8–Ru(s)": [2.25], "C34–Ru(s)": [2.18], "O35–Ru(s)": [2.12, 2.24], "C36–Ru(s)": [2.45], "C38–Ru(s)": [2.24], "O43–Ru(s)": [2.16]}, "own_bonds_Å": {"C2–C6": 1.52, "Ru1–O7": 2.06, "C6–O7": 1.41, "C6–C8": 1.49, "C8–C10": 1.44, "C10–C11": 1.5, "Ru1–O15": 2.02, "C10–O15": 1.28, "C16–C20": 1.51, "Ru1–O21": 2.03, "C20–O21": 1.28, "C20–C22": 1.4, "C22–C24": 1.4, "C24–C25": 1.5, "Ru1–O29": 2.02, "C24–O29": 1.28, "C30–C34": 1.51, "C34–O35": 1.4, "C34–C36": 1.45, "C36–C38": 1.44, "C38–C39": 1.52, "Ru1–O43": 2.11, "C38–O43": 1.38}, "bader_charge_e": -0.95, "bader_charges_e": {"Ru1": 1.32, "C2": 0.02, "C6": 0.35, "O7": -0.94, "C8": -0.15, "C10": 0.75, "C11": 0.02, "O15": -1.08, "C16": 0.02, "C20": 0.73, "O21": -1.05, "C22": -0.05, "C24": 0.73, "C25": 0.02, "O29": -1.03, "C30": 0.03, "C34": 0.4, "O35": -0.98, "C36": -0.12, "C38": 0.44, "C39": 0.03, "O43": -1.01}, "work_function_eV": {"the_layer_alone": 5.69, "with_it": 4.09}, "wavenumbers_cm-1": "17i 27 57 63 75 82 88 94 108 121 139 151 156 161 171 185 191 193 206 212 216 224 232 240 251 253 257 261 265 271 285 303 310 324 364 383 399 407 423 433 440 452 492 508 533 551 557 572 594 605 638 639 658 670 764 783 789 804 831 878 909 928 933 934 953 986 987 1000 1001 1002 1007 1007 1008 1013 1017 1058 1067 1138 1160 1176 1183 1194 1250 1265 1341 1342 1343 1346 1347 1348 1360 1390 1396 1401 1406 1413 1414 1415 1416 1419 1426 1429 1434 1438 1443 1456 1512 1525 2901 2902 2935 2949 2951 2955 2986 2987 2990 3004 3010 3016 3028 3029 3033 3038 3039 3044 3052 3052 3113", "to_the_nearest_spectators_Å": ["H5–O(l) 2.33", "H40–O(l) 2.48", "H31–O(l) 2.55"], "structure_Å": "Ru1 0.00 0.00 2.53; C2 2.35 3.20 3.02; H3 1.95 2.95 4.02; H4 2.51 4.29 2.97; H5 3.31 2.69 2.87; C6 1.34 2.80 1.96; O7 1.31 1.40 1.76; C8 -0.01 3.41 2.08; H9 0.05 4.48 2.32; C10 -1.09 2.78 2.81; C11 -2.19 3.65 3.37; H12 -2.19 4.65 2.92; H13 -2.02 3.74 4.46; H14 -3.17 3.17 3.22; O15 -1.18 1.54 3.09; C16 -1.68 -1.95 6.02; H17 -1.68 -3.04 5.84; H18 -2.67 -1.57 5.77; H19 -1.46 -1.78 7.08; C20 -0.64 -1.29 5.14; O21 -1.03 -1.03 3.94; C22 0.63 -1.03 5.67; H23 0.84 -1.37 6.68; C24 1.62 -0.29 5.01; C25 2.97 -0.07 5.63; H26 3.73 -0.55 5.00; H27 3.03 -0.49 6.64; H28 3.20 1.00 5.65; O29 1.49 0.27 3.87; C30 -2.99 -3.39 2.89; H31 -3.96 -2.98 2.59; H32 -2.76 -3.03 3.91; H33 -3.07 -4.49 2.91; C34 -1.90 -2.95 1.94; O35 -1.95 -1.59 1.62; C36 -0.60 -3.58 2.07; H37 -0.66 -4.58 2.50; C38 0.75 -3.06 2.11; C39 1.72 -3.80 3.01; H40 2.76 -3.55 2.75; H41 1.59 -4.89 2.95; H42 1.55 -3.47 4.05; O43 1.10 -1.72 2.00; Ru(s) -0.77 -1.32 -0.12; Ru(s) 0.59 0.97 -0.05; Ru(s) 1.97 3.28 -0.09; Ru(s) -0.70 3.36 -0.06; Ru(s) -2.02 -3.70 -0.10; Ru(s) -3.36 -1.32 -0.10; Ru(s) 0.66 -3.74 -0.03; Ru(s) 1.91 -1.40 0.02; O(l) 4.72 1.80 1.24; O(l) 4.64 -3.01 1.22; O(l) -6.10 -2.86 1.20"}}, "notes": ["On the clean face, the reactants are still whole on both sides of the saddle, so it only changes how they're bound.", "In RPBE the reactant lies above the free molecule at this structure, so barriers and rates from that state mean little there."], "doubts": ["The barrier to getting through the layer from the gas has no estimate here, and may be what limits this step."], "run_times": ["a search for a fragment's layers with the learned potential PET-MAD (137 atoms): 3,325 s on 16 vCPUs (AMD EPYC).", "anneals by molecular dynamics, and relaxations with a learned potential, and not DFT (108 atoms): 91 s on one shared H100.", "relaxations with a learned potential, and not DFT (108 atoms): 1 s on one shared H100.", "rev-vdW-DF2 relaxation of a slab in our DFT code, 4 runs (108 atoms): 76 to 169 s each on 16 vCPUs (AMD EPYC).", "rev-vdW-DF2 single point on a slab in our DFT code, with a search for lower electronic states, 3 runs (108 atoms): 48 to 780 s each on 16 vCPUs (AMD EPYC).", "a search for a fragment's poses with the learned potential PET-MAD (143 atoms): 813 s on 16 vCPUs (AMD EPYC).", "a search for a step's saddles with the learned potential PET-MAD, 5 runs (143 to 151 atoms): 2,295 to 10,553 s each on 16 vCPUs (AMD EPYC, Intel Xeon).", "a search for a fragment's poses among spectators with the learned potential PET-MAD (151 atoms): 675 s on 16 vCPUs (AMD EPYC).", "rev-vdW-DF2 search for a saddle and its ends in our DFT code, with the learned potential PET-MAD choosing the steps, 4 runs (151 atoms): 2,734 to 4,954 s each on 16 vCPUs (AMD EPYC, Intel Xeon).", "r²SCAN+rVV10 single point on a slab in our DFT code, with a search for lower electronic states, 2 runs (108 to 151 atoms): 284 to 1,358 s each on 16 vCPUs (AMD EPYC, Intel Xeon).", "optB88-vdW single point on a slab in our DFT code, with a search for lower electronic states, 2 runs (108 to 151 atoms): 93 to 181 s each on 16 vCPUs (AMD EPYC).", "RPBE single point on a slab in our DFT code, with a search for lower electronic states, 2 runs (108 to 151 atoms): 75 to 126 s each on 16 vCPUs (AMD EPYC).", "a run of our DFT code that needed more memory (151 atoms): 429 s on 16 vCPUs (AMD EPYC).", "rev-vdW-DF2 single point on a slab in our DFT code, with a search for lower electronic states (151 atoms): 680 s on 32 vCPUs (AMD EPYC).", "rev-vdW-DF2 force constants of an adsorbate by finite differences in our DFT code, 8 runs (151 atoms): 1,288 to 3,689 s each on 16 vCPUs (AMD EPYC, Intel Xeon)."]}